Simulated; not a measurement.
{"title": "Co-reactant's ligand exchange, on amorphous Ta₂O₅ with 4.7 OH per nm²: first Ta(NMe₂)₅ binds at O–H and loses NMe₂ as HNMe₂; and in this step H₂O replaces the grafted group's NMe₂ with OH, releasing HNMe₂", "sort": "co-reactant's ligand exchange", "process": "Steps of this sort occur in a co-reactant's half-cycle of atomic layer deposition. These molecules and this surface are one of many combinations that were calculated for comparison, and need not be a working process.", "equation": "O–Ta(NMe₂)₄* + H₂O → O–Ta(NMe₂)₃(OH)* + HNMe₂", "notation": "A star marks what is bound to the surface. The atoms before a grafted atom count the surface's hydrogens that its ligands have taken, and it may be bonded to more. NMe₂ is dimethylamido.", "surface": "amorphous Ta₂O₅ with 4.7 OH per nm², carrying the product of O–H* + Ta(NMe₂)₅ → O–Ta(NMe₂)₄* + HNMe₂. Its Ta atom is bonded to one O and one OH of the face's own", "molecules": ["Ta(NMe₂)₅, pentakis(dimethylamido)tantalum (PDMAT)", "H₂O, water", "HNMe₂, dimethylamine"], "series": [{"series": "on several surfaces: first Ta(NMe₂)₅ binds at X–H and loses NMe₂ as HNMe₂; and in this step H₂O replaces the grafted group's NMe₂ with OH, releasing HNMe₂", "what_changes": "the surface", "here": "amorphous Ta₂O₅ with 4.7 OH per nm²"}, {"series": "on amorphous Ta₂O₅ with 4.7 OH per nm²: first TaL₅ binds at O–H and loses L as HL; and in this step H₂O replaces the grafted group's L with OH, releasing HL", "what_changes": "the ligand L", "here": "NMe₂"}], "method": {"slab": "The slab was cut from a glass that the learned potential PET-MAD-S 1.6 quenched from the melt, and that r²SCAN+rVV10 relaxed to zero stress. Its lower part is held, and carries three split water molecules. That potential placed the water, and annealed the slab, and r²SCAN+rVV10 then chose among several forms. This is one patch of 1.3 nm² of one glass, whose sites differ from each other and from other patches'. For this record DFT relaxed all but the 49 held atoms of the slab's 138 (Ta₂₅C₈H₃₅N₄O₆₆), in a periodic cell of 11.13 by 11.42 Å at 92° (1.27 nm²) that is 30 Å high.", "dft": "Plane-wave PAW DFT in our DFT code, with a cutoff of 540 eV (around which the plane waves fade out), the Γ point alone, Gaussian smearing of 0.01 eV and a dipole correction. Each gas is one molecule in a box, at the same cutoff. Structures were converged on r²SCAN+rVV10's own forces, to 0.03 eV/Å unless a doubt says otherwise, by our optimiser, in which a learned potential only chooses the next point. Each energy is then a single point with a search for lower electronic states, magnetic ones included. The values in HSE06-D3(BJ), rev-vdW-DF2, RPBE and ωB97M-V are such single points on r²SCAN+rVV10's structures, and not those methods' own minima or saddles. RPBE has no dispersion term, so can put a state that dispersion binds, as it does a large adsorbed molecule, far too high.", "search": "Paths were searched with the potential PET-MAD (PET-MAD-S 1.6, learned from r²SCAN without spin), with D3(BJ) added. From 11 choices of reacting atoms it relaxed 224 poses with the bonds half made, tried to climb from 32 of them to saddles, and drove the bonds from 20 other starts, and found 25 paths, repeats included. The choices were of these sorts: at the grafted Ta, with the molecule's hydrogen going straight to the NMe₂; at the grafted Ta, with the molecule's proton passed on by an OH bonded to two Ta; at the grafted Ta, with the molecule's proton passed on by an OH bonded to one Ta. A second learned potential made 170 further searches for saddles and relaxed 200 poses of the adsorbed gas. 7 of the lowest paths were then tried in DFT. The record gives one that runs downhill from the gas if there is one, and otherwise the lowest, preferring those without side reactions. Each saddle has a negative curvature in DFT, and was followed down on both sides. A lower path, or another reaction altogether, may exist. Any barrier between the gas and the path's start wasn't searched for in DFT.", "zero_point_terms": "They are harmonic, from the vibrations of 20 atoms at and around the reacting bonds, with all the others held. Each is for r²SCAN+rVV10's own states, and needn't suit a method whose value is between others.", "warnings": "The optimiser's points go through the program's interface for dynamics, which can warn of a trajectory's energy whenever the search jumps to an unrelated structure. A real change of electronic state at a given structure shows against its single point, and is then listed as a doubt."}, "known_errors": ["This sort of step missed our check against measurements. Against 4 measured apparent activation energies, of silanes with silica's OH and of water with Al–CH₃, with zero-point terms added, r²SCAN+rVV10 was off by 0.27 eV on average (31% of their mean size), and too low in 2. On the same structures the error was 0.26 eV (30%) in HSE06-D3(BJ), 0.28 eV (33%) in rev-vdW-DF2, 0.48 eV (56%) in RPBE. Of 5 differences over 0.3 eV between those cases, r²SCAN+rVV10 had the right sign in 3, and was off by 0.45 eV (55%) on average. One reference was measured in supercritical CO₂, and one is our slope through two measured rates. No barrier of a metal precursor, or on a nitride, was checked. As a rough test of energies, one molecule's ligand exchanges in r²SCAN+rVV10 released this share of a whole cycle's measured heat, which includes the film's condensation: 72% for Al₂O₃.", "In 97 random steps of this kind, searched with one potential, a second search with twice the tries found a path more than 0.1 eV lower, or one with no barrier, in 16, where barriers averaged 0.9 eV. Three slower ones hadn't ended, and neither search can find a mechanism that wasn't among its routes.", "On our structures, mostly of non-metals, VASP's single points repeated 133 of r²SCAN+rVV10's barriers to 0.008 eV on average (1% of their mean size), and 159 reaction energies to 0.012 eV (1%). A finer k-mesh moved such values by under 0.01 eV on average (under 1%), and by 0.17 eV at most.", "Energies are electronic ones, extrapolated to no smearing, with no zero-point, thermal or entropy terms and no spin–orbit coupling. They hold for this slab and coverage, and the slab's size wasn't varied for this case."], "doubts": ["Some of these results are doubtful; see the notes after them."], "reacting_bonds": {"site_and_mechanism": "at the grafted Ta, with the molecule's proton passed on by an OH bonded to two Ta", "bonds_to_form": ["Ta102–O139", "H140–O94", "H95–N104"], "bonds_to_break": ["O139–H140", "O94–H95"], "bonds_free_to_break_or_stay": ["Ta102–N104"]}, "outcome": "One saddle was found on the path. The path's largest rise is from the path's end to the products apart.", "values": [{"quantity": "barrier", "definition": "The energy of the saddle less that of the path's start.", "eV": {"r²SCAN+rVV10": 0.02, "HSE06-D3(BJ)": 0.04, "rev-vdW-DF2": 0.0, "RPBE": 0.0, "ωB97M-V": 0.09}, "agreement": "The slab's 4 methods with dispersion span 0.09 eV.", "zero_point_term_to_add_eV": {"r²SCAN+rVV10": -0.05}}, {"quantity": "saddle's energy from the gas", "definition": "The energy of the saddle less that of the reactants apart. It's negative where the saddle lies below the gas's level.", "eV": {"r²SCAN+rVV10": -0.18, "HSE06-D3(BJ)": -0.06, "rev-vdW-DF2": -0.06, "RPBE": 0.55, "ωB97M-V": -0.03}, "agreement": "The slab's 4 methods with dispersion agree on the sign, and span 0.15 eV, or 83% of r²SCAN+rVV10's value. RPBE, without dispersion, has the opposite sign to r²SCAN+rVV10.", "zero_point_term_to_add_eV": {"r²SCAN+rVV10": 0.05}}, {"quantity": "reverse barrier", "definition": "The energy of the saddle less that of the path's end.", "eV": {"r²SCAN+rVV10": 0.72, "HSE06-D3(BJ)": 0.76, "rev-vdW-DF2": 0.69, "RPBE": 0.64, "ωB97M-V": 0.88}, "agreement": "The slab's 4 methods with dispersion span 0.19 eV, or 26% of r²SCAN+rVV10's value.", "zero_point_term_to_add_eV": {"r²SCAN+rVV10": -0.1}}, {"quantity": "largest rise", "definition": "Each method's own largest rise from one state to a later one, between the reactants and the products, among the states that it calculated. In r²SCAN+rVV10 it's from the path's end to the products apart.", "eV": {"r²SCAN+rVV10": 0.94, "HSE06-D3(BJ)": 0.85, "rev-vdW-DF2": 0.81, "RPBE": 0.55, "ωB97M-V": 1.03}, "agreement": "The slab's 4 methods with dispersion span 0.22 eV, or 23% of r²SCAN+rVV10's value.", "zero_point_term_to_add_eV": {"r²SCAN+rVV10": -0.11}}, {"quantity": "adsorption energy", "definition": "The energy of the path's start less that of the reactants apart. It's negative where the gas binds. The value includes a change of the surface's own, in which O94–Ta102 parted. Only places near the reacting sites were searched.", "eV": {"r²SCAN+rVV10": -0.2, "HSE06-D3(BJ)": -0.1, "rev-vdW-DF2": -0.07, "RPBE": 0.55, "ωB97M-V": -0.12}, "agreement": "The slab's 4 methods with dispersion agree on the sign, and span 0.13 eV, or 65% of r²SCAN+rVV10's value. RPBE, without dispersion, has the opposite sign to r²SCAN+rVV10.", "zero_point_term_to_add_eV": {"r²SCAN+rVV10": 0.1}}, {"quantity": "reaction energy", "definition": "The energy of the products apart less that of the reactants apart. It's negative where the step releases energy. The surface after was relaxed from this path's end, and may not be in its lowest form.", "eV": {"r²SCAN+rVV10": 0.05, "HSE06-D3(BJ)": 0.03, "rev-vdW-DF2": 0.06, "RPBE": -0.39, "ωB97M-V": 0.11}, "agreement": "The slab's 4 methods with dispersion agree on the sign, and span 0.08 eV. RPBE, without dispersion, has the opposite sign to r²SCAN+rVV10.", "zero_point_term_to_add_eV": {"r²SCAN+rVV10": 0.03}}, {"quantity": "reaction energy to the lowest product found", "definition": "The same equation's energy, to the lowest product of a separate search over sites and conformers, which a learned potential proposed and DFT relaxed. No path to that product was calculated. This case's series take this value. Its route or site, before it relaxed: at the grafted Ta, with the molecule's proton passed on by an OH bonded to two Ta. In it O84 is bonded to H140, Ta83 and Ta77; Ta102 is bonded to N122, N113, N131, O79, O139 and O94; O139 is bonded to H141 and Ta102; H140 is bonded to O84.", "eV": {"r²SCAN+rVV10": -0.81, "HSE06-D3(BJ)": -0.75, "rev-vdW-DF2": -0.8, "RPBE": -1.44, "ωB97M-V": -0.72}, "agreement": "The slab's 4 methods with dispersion agree on the sign, and span 0.09 eV, or 11% of r²SCAN+rVV10's value. RPBE, without dispersion, has the same sign as r²SCAN+rVV10."}, {"quantity": "reaction energy before anything leaves", "definition": "The energy of the path's end less that of the reactants apart.", "eV": {"r²SCAN+rVV10": -0.9, "HSE06-D3(BJ)": -0.82, "rev-vdW-DF2": -0.75, "RPBE": -0.09, "ωB97M-V": -0.92}, "agreement": "The slab's 4 methods with dispersion agree on the sign, and span 0.17 eV, or 19% of r²SCAN+rVV10's value. RPBE, without dispersion, has the same sign as r²SCAN+rVV10.", "zero_point_term_to_add_eV": {"r²SCAN+rVV10": 0.14}}, {"quantity": "desorption energy of what leaves", "definition": "The energy of the products apart less that of the path's end. It includes the surface's relaxation afterwards, and no barrier to it was searched for.", "eV": {"r²SCAN+rVV10": 0.94, "HSE06-D3(BJ)": 0.85, "rev-vdW-DF2": 0.81, "RPBE": -0.3, "ωB97M-V": 1.03}, "agreement": "The slab's 4 methods with dispersion agree on the sign, and span 0.22 eV, or 23% of r²SCAN+rVV10's value. RPBE, without dispersion, has the opposite sign to r²SCAN+rVV10.", "zero_point_term_to_add_eV": {"r²SCAN+rVV10": -0.11}}], "rate_constants": {"about": "log₁₀ of rates in s⁻¹ over one saddle at one site, by harmonic transition-state theory. Each takes its method's energies, and r²SCAN+rVV10's quantum vibrations of the atoms that the zero-point terms cover, with those under 50 cm⁻¹ raised to that. The spread is that of the methods with dispersion. It isn't the whole error, since tunnelling, other paths, anharmonic motion and the other atoms' entropy are left out. None is given where a barrier is too low for the theory, or from a molecule that the method binds by under 3kT. They haven't been checked against measurements, and aren't rates of growth or etching.", "tables": [{"of": "From the gas over the saddle. It's for a free site and an ideal gas at 1 Torr, and holds while adsorbed molecules mostly desorb again. None is given where they would mostly fill the site. The products lie above this saddle, so the whole step can be far slower.", "rates": [{"celsius": 100, "log10_per_second": {"r²SCAN+rVV10": 4.0, "HSE06-D3(BJ)": 2.4, "rev-vdW-DF2": 2.4, "RPBE": -5.9, "ωB97M-V": 2.0}, "spread_in_decades": 2.0}, {"celsius": 200, "log10_per_second": {"r²SCAN+rVV10": 3.5, "HSE06-D3(BJ)": 2.2, "rev-vdW-DF2": 2.2, "RPBE": -4.3, "ωB97M-V": 1.9}, "spread_in_decades": 1.6}, {"celsius": 300, "log10_per_second": {"r²SCAN+rVV10": 3.2, "HSE06-D3(BJ)": 2.1, "rev-vdW-DF2": 2.1, "RPBE": -3.3, "ωB97M-V": 1.9}, "spread_in_decades": 1.3}, {"celsius": 400, "log10_per_second": {"r²SCAN+rVV10": 2.9, "HSE06-D3(BJ)": 2.1, "rev-vdW-DF2": 2.1, "RPBE": -2.5, "ωB97M-V": 1.9}, "spread_in_decades": 1.0}]}, {"of": "Backwards from the path's end over the saddle. The molecule can desorb instead, so this doesn't rank gases by how readily they react.", "rates": [{"celsius": 100, "log10_per_second": {"r²SCAN+rVV10": 4.0, "HSE06-D3(BJ)": 3.4, "rev-vdW-DF2": 4.4, "RPBE": null, "ωB97M-V": 1.7}, "spread_in_decades": 2.7}, {"celsius": 200, "log10_per_second": {"r²SCAN+rVV10": 5.7, "HSE06-D3(BJ)": 5.3, "rev-vdW-DF2": 6.1, "RPBE": null, "ωB97M-V": 4.0}, "spread_in_decades": 2.1}, {"celsius": 300, "log10_per_second": {"r²SCAN+rVV10": 6.9, "HSE06-D3(BJ)": 6.6, "rev-vdW-DF2": 7.2, "RPBE": null, "ωB97M-V": 5.5}, "spread_in_decades": 1.7}, {"celsius": 400, "log10_per_second": {"r²SCAN+rVV10": 7.7, "HSE06-D3(BJ)": 7.4, "rev-vdW-DF2": 7.9, "RPBE": null, "ωB97M-V": 6.5}, "spread_in_decades": 1.4}]}]}, "states": {"about": "All of these are r²SCAN+rVV10's, unless a key names another method. An atom's number is its place in the cell, and a bonded neighbour is any atom within about 1.3 times the sum of the covalent radii, which at a saddle can be a mere contact. Energies count from the surface before the step, with any arriving gas far away. An imaginary wavenumber is from DFT's curvature along a direction that the optimiser's model gave, so its size is a lower limit. Stiff vibrations are the harmonic ones above 1300 cm⁻¹, of the atoms around the reacting bonds alone. A slab's gap and edges are those of the whole thin slab at its k-points, surface states and underside included, so they aren't the material's own. Where a molecule has no bound empty level, its LUMO is a state of its box. The dipole is the whole cell's, and is positive where its positive end is on top.", "in_order": [{"state": "the surface before the step", "is": "a minimum", "lengths_Å": {"H95–N104": 2.75, "O94–H95": 0.96, "Ta102–N104": 2.14}, "bonded_neighbours_Å": {"O94": "H95 0.96, Ta77 2.04, Ta102 2.32", "H95": "O94 0.96", "Ta102": "N122 1.99, N113 2.00, N131 2.04, N104 2.14, O79 2.06, O94 2.32", "N104": "C103 1.46, C105 1.46, Ta102 2.14"}, "bader_charges_e": {"O94": -1.25, "H95": 0.59, "Ta102": 2.75, "N104": -1.22}, "gap_eV": {"r²SCAN+rVV10": 1.87, "HSE06-D3(BJ)": 2.75}, "band_edges_from_the_vacuum_eV": {"r²SCAN+rVV10": {"highest_filled": -4.49, "lowest_empty": -2.62}, "HSE06-D3(BJ)": {"highest_filled": -5.05, "lowest_empty": -2.3}}, "dipole_e_Å": 0.55}, {"state": "the arriving gas", "is": "a molecule of H₂O", "lengths_Å": {"O139–H140": 0.96}, "stiff_vibrations_per_cm": [1642, 3811, 3913], "bonded_neighbours_Å": {"O139": "H140 0.96, H141 0.96", "H140": "O139 0.96"}, "bader_charges_e": {"O139": -1.13, "H140": 0.57}, "homo_lumo_gap_eV": {"r²SCAN+rVV10": 7.22, "HSE06-D3(BJ)": 7.97}}, {"state": "the path's start", "is": "a minimum", "energy_eV": -0.2, "lengths_Å": {"Ta102–O139": 2.33, "H140–O94": 1.67, "H95–N104": 1.82, "O139–H140": 0.99, "O94–H95": 0.99, "Ta102–N104": 2.11}, "bonded_neighbours_Å": {"O94": "H95 0.99, Ta77 1.95", "H95": "O94 0.99", "Ta102": "N122 1.97, N113 2.01, N131 2.02, N104 2.11, O79 2.21, O139 2.33", "N104": "C103 1.45, C105 1.46, Ta102 2.11", "O139": "H141 0.97, H140 0.99, Ta102 2.33", "H140": "O139 0.99"}, "bader_charges_e": {"O94": -1.23, "H95": 0.6, "Ta102": 2.73, "N104": -1.23, "O139": -1.24, "H140": 0.64, "sum over the atoms from the gas": 0.01}, "gap_eV": {"r²SCAN+rVV10": 1.91, "HSE06-D3(BJ)": 2.78}, "dipole_e_Å": 0.48, "other_bonds_since_the_reactants": "O94–Ta102 parted"}, {"state": "the saddle", "is": "a saddle", "energy_eV": -0.18, "lengths_Å": {"Ta102–O139": 2.33, "H140–O94": 1.66, "H95–N104": 1.46, "O139–H140": 0.99, "O94–H95": 1.09, "Ta102–N104": 2.18}, "angles_deg": {"H140–O139–Ta102": 109, "N104–Ta102–O139": 78, "O139–H140–O94": 150, "H95–O94–H140": 79, "O94–H95–N104": 176, "Ta102–N104–H95": 97}, "imaginary_wavenumber_per_cm": 199, "bonded_neighbours_Å": {"O94": "H95 1.09, Ta77 1.90", "H95": "O94 1.09", "Ta102": "N122 1.96, N131 2.00, N113 2.01, N104 2.18, O79 2.16, O139 2.33", "N104": "C103 1.46, C105 1.46, Ta102 2.18", "O139": "H141 0.97, H140 0.99, Ta102 2.33", "H140": "O139 0.99"}, "bader_charges_e": {"O94": -1.22, "H95": 0.58, "Ta102": 2.74, "N104": -1.23, "O139": -1.24, "H140": 0.64}, "gap_eV": {"r²SCAN+rVV10": 2.25, "HSE06-D3(BJ)": 3.14}, "dipole_e_Å": 0.58, "other_bonds_since_the_reactants": "O94–Ta102 parted"}, {"state": "the path's end", "is": "a minimum", "energy_eV": -0.9, "lengths_Å": {"Ta102–O139": 2.05, "H140–O94": 1.0, "H95–N104": 1.03, "O139–H140": 1.59, "O94–H95": 1.9, "Ta102–N104": 2.4}, "bonded_neighbours_Å": {"O94": "H140 1.00, Ta77 1.93", "H95": "N104 1.03", "Ta102": "N131 1.96, N122 1.99, N113 2.01, N104 2.40, O139 2.05, O79 2.22", "N104": "H95 1.03, C105 1.47, C103 1.48, Ta102 2.40", "O139": "H141 0.96, Ta102 2.05", "H140": "O94 1.00"}, "bader_charges_e": {"O94": -1.25, "H95": 0.42, "Ta102": 2.75, "N104": -1.13, "O139": -1.25, "H140": 0.64}, "gap_eV": {"r²SCAN+rVV10": 2.47, "HSE06-D3(BJ)": 3.37}, "dipole_e_Å": 0.64, "other_bonds_since_the_reactants": "O94–Ta102 parted"}, {"state": "the surface after the step", "is": "a minimum", "lengths_Å": {"Ta102–O139": 2.02, "H140–O94": 1.0, "O139–H140": 1.64}, "stiff_vibrations_per_cm": [3064, 3808], "bonded_neighbours_Å": {"O94": "H140 1.00, Ta77 1.91", "Ta102": "N131 1.95, N113 1.96, N122 2.02, O79 2.02, O139 2.02", "O139": "H141 0.96, Ta102 2.02", "H140": "O94 1.00"}, "bader_charges_e": {"O94": -1.24, "Ta102": 2.74, "O139": -1.27, "H140": 0.64}, "gap_eV": {"r²SCAN+rVV10": 2.38, "HSE06-D3(BJ)": 3.27}, "band_edges_from_the_vacuum_eV": {"r²SCAN+rVV10": {"highest_filled": -5.09, "lowest_empty": -2.72}, "HSE06-D3(BJ)": {"highest_filled": -5.68, "lowest_empty": -2.41}}, "dipole_e_Å": 0.48, "other_bonds_since_the_reactants": "O94–Ta102 parted"}, {"state": "the leaving gas", "is": "a molecule of C₂H₇N", "lengths_Å": {"H95–N104": 1.01}, "bonded_neighbours_Å": {"H95": "N104 1.01", "N104": "H95 1.01, C103 1.45, C105 1.45"}, "bader_charges_e": {"H95": 0.34, "N104": -1.03}, "homo_lumo_gap_eV": {"r²SCAN+rVV10": 5.14, "HSE06-D3(BJ)": 5.6}}]}, "structures": {"about": "Positions in Å of the reacting groups and the atoms that hold them, with the vacuum along +z. The slab is periodic in its plane, so two bonded atoms may be printed a cell apart. The minima and saddles are r²SCAN+rVV10's.", "the path's start": "Ta77 6.60 0.30 16.00; O79 8.58 -0.64 16.23; O94 6.44 0.06 17.92; H95 6.95 -0.69 18.33; Ta102 9.82 -0.84 18.05; C103 7.53 -3.03 18.30; N104 8.19 -1.88 18.91; C105 7.77 -1.75 20.30; H106 6.43 -2.95 18.34; H107 7.87 -3.18 17.27; H108 7.75 -3.95 18.86; H109 8.24 -0.88 20.76; H110 8.05 -2.64 20.88; H111 6.68 -1.64 20.38; N113 10.65 -0.63 19.86; N122 10.82 -2.45 17.54; N131 11.14 0.50 17.33; O139 8.67 1.07 18.72; H140 7.71 0.98 18.50; H141 8.95 1.94 18.40", "the saddle": "Ta77 6.57 0.28 16.05; O79 8.60 -0.67 16.25; O94 6.48 0.06 17.93; H95 7.11 -0.71 18.38; Ta102 9.84 -0.89 18.01; C103 7.35 -2.90 18.46; N104 8.04 -1.70 18.92; C105 7.78 -1.52 20.35; H106 6.25 -2.80 18.55; H107 7.61 -3.13 17.42; H108 7.60 -3.78 19.07; H109 8.22 -0.59 20.70; H110 8.22 -2.34 20.94; H111 6.70 -1.50 20.56; N113 10.74 -0.72 19.80; N122 10.75 -2.59 17.63; N131 11.16 0.41 17.25; O139 8.74 1.04 18.69; H140 7.77 0.96 18.48; H141 9.02 1.90 18.35", "the path's end": "Ta77 6.58 0.30 16.05; O79 8.57 -0.63 16.25; O94 6.29 0.12 17.95; H95 7.27 -1.46 18.35; Ta102 9.86 -0.76 18.05; C103 7.70 -3.41 17.97; N104 7.98 -2.13 18.67; C105 7.76 -2.29 20.11; H106 6.64 -3.67 18.04; H107 7.99 -3.33 16.93; H108 8.28 -4.20 18.45; H109 7.78 -1.31 20.59; H110 8.56 -2.90 20.54; H111 6.80 -2.77 20.31; N113 10.69 -1.03 19.86; N122 10.91 -2.30 17.35; N131 11.13 0.60 17.42; O139 8.58 0.58 18.92; H140 7.05 0.47 18.48; H141 8.86 1.50 18.95"}, "notes_on_the_results": {"doubts": ["One of the potential's lowest adsorbed complexes reacted as DFT relaxed it, by this step or another, so there may be a way with no barrier, or a deeper well before the saddle.", "This path's product lies 0.9 eV above the lowest that was found in r²SCAN+rVV10, so the rise to it is this path's alone, and the step's may be far lower."]}, "run_times": ["search for the lowest product with the learned potential PET-MAD and D3(BJ), 2 runs (141 to 148 atoms): 849 to 1,293 s each on 16 vCPUs (AMD EPYC).", "first guesses at the step's saddles with the learned potential PET-MAD and D3(BJ), 2 runs (141 to 148 atoms): 1,173 to 1,252 s each on 16 vCPUs (AMD EPYC).", "relaxations with a learned potential, and not DFT, 3 runs (131 to 141 atoms): 24 to 39 s each on one shared H100.", "checks of the proposed structures with the learned potential PET-MAD and D3(BJ), 3 runs (141 to 148 atoms): 101 to 3,218 s each on 8 vCPUs (AMD EPYC, Intel Xeon).", "r²SCAN+rVV10 relaxation in our DFT code, with the learned potential PET-MAD choosing the steps, 15 runs (102 to 141 atoms): 77 to 651 s each on 16 vCPUs (AMD EPYC, Intel Xeon).", "r²SCAN+rVV10 single point in our DFT code, with a search for lower electronic states, 18 runs (102 to 141 atoms): 96 to 467 s each on 16 vCPUs (AMD EPYC, AMD EPYC 9755, Intel Xeon, Intel Xeon 6975P-C, Intel Xeon Platinum 8259CL, Intel Xeon Platinum 8488C).", "r²SCAN+rVV10 relaxation of a molecule in our DFT code, with the learned potential PET-MAD choosing the steps (46 atoms): 52 s on 16 vCPUs (AMD EPYC).", "r²SCAN+rVV10 single point of a molecule in our DFT code, with a search for lower electronic states (46 atoms): 48 s on 16 vCPUs (AMD EPYC).", "search for the step's paths with the learned potential PET-MAD and D3(BJ) (141 atoms): 12,264 s on 16 vCPUs (AMD EPYC).", "searches for saddles and their ends with a learned potential, and not DFT, 3 runs (141 atoms): 38 to 386 s each on one shared H100.", "turning groups about their bonds, with no energies: 6 s on 4 vCPUs (AMD EPYC).", "r²SCAN+rVV10 relaxation of a molecule in our DFT code, with the learned potential PET-MAD choosing the steps, 3 runs (3 to 10 atoms): 12 to 79 s each on 8 vCPUs (AMD EPYC, Intel Xeon).", "r²SCAN+rVV10 single point of a molecule in our DFT code, with a search for lower electronic states, 3 runs (3 to 10 atoms): 15 to 88 s each on 8 vCPUs (AMD EPYC, Intel Xeon).", "r²SCAN+rVV10 search for saddles and their ends in our DFT code, with the learned potential PET-MAD choosing the steps (141 atoms): 2,784 s on 16 vCPUs (AMD EPYC).", "rev-vdW-DF2 single point in our DFT code, with a search for lower electronic states, 2 runs (131 to 138 atoms): 102 to 105 s each on 16 vCPUs (AMD EPYC 9755, Intel Xeon).", "RPBE single point in our DFT code, with a search for lower electronic states, 2 runs (131 to 138 atoms): 69 to 83 s each on 16 vCPUs (Intel Xeon, Intel Xeon 6975P-C).", "HSE06-D3(BJ) single point in our DFT code, with a search for lower electronic states, 2 runs (131 to 138 atoms): 21 to 23 s each on one H100.", "ωB97M-V single point in our DFT code, with a search for lower electronic states, 2 runs (131 to 138 atoms): 48 to 49 s each on one H100.", "rev-vdW-DF2 single point of a molecule in our DFT code, with a search for lower electronic states, 2 runs (3 to 10 atoms): 11 to 21 s each on 8 vCPUs (AMD EPYC).", "RPBE single point of a molecule in our DFT code, with a search for lower electronic states, 2 runs (3 to 10 atoms): 6 to 13 s each on 8 vCPUs (AMD EPYC).", "HSE06-D3(BJ) single point of a molecule in our DFT code, with a search for lower electronic states, 2 runs (3 to 10 atoms): 12 to 26 s each on 8 vCPUs (AMD EPYC, Intel Xeon).", "ωB97M-V single point of a molecule in our DFT code, with a search for lower electronic states, 2 runs (3 to 10 atoms): 34 to 69 s each on 8 vCPUs (AMD EPYC, Intel Xeon).", "rev-vdW-DF2 single points on 4 structures in our DFT code, with a search for lower electronic states (141 atoms): 370 s on 16 vCPUs (Intel Xeon 6975P-C).", "RPBE single points on 4 structures in our DFT code, with a search for lower electronic states (141 atoms): 541 s on 16 vCPUs (Intel Xeon Platinum 8259CL).", "HSE06-D3(BJ) single points on 4 structures in our DFT code, with a search for lower electronic states (141 atoms): 88 s on one H100.", "ωB97M-V single points on 4 structures in our DFT code, with a search for lower electronic states (141 atoms): 218 s on one H100.", "r²SCAN+rVV10 force constants by finite differences in our DFT code, 5 runs (131 to 141 atoms): 1,059 to 2,992 s each on 16 vCPUs (Intel Xeon, Intel Xeon 6975P-C).", "r²SCAN+rVV10 force constants by finite differences in our DFT code, 2 runs (3 to 10 atoms): 35 to 236 s each on 8 vCPUs (AMD EPYC, Intel Xeon)."]}